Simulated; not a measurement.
{"formula": "LiB6O9F", "space_group": "Pna2_1", "property": "effective masses", "method": {"name": "r²SCAN without spin–orbit coupling or phonons, as the bare bands' conductivity masses, averaged over each edge's carriers at 300 K", "program": "The DFT code and BoltzTraP2 26.3.1", "known_error": "We have no test on bands as narrow as its holes', whose masses depend strongly on the functional, and whose real carriers often hop as small polarons, while in our tests the electrons' masses of 12 semiconductors were 8% off HSE06's."}, "notes": ["A carrier's mass is the harmonic mean over directions.", "The distance to the next band is the least at one k-point, among the states within 0.1 eV of the edge.", "The remaining notes are on the crystal's structure and ground state.", "The gap in r²SCAN is typically 20 to 30% too narrow, by our tests."], "values": {"electron_mass_mₑ": 1.2, "electron_masses_by_direction_mₑ": {"along a": 0.95, "along c": 1.2, "along b": 1.4}, "electron_density_of_states_mass_mₑ": 1.1, "effective_density_of_conduction_states_at_300_K_per_cm3": 2.7e+19, "conduction_bottom_at": "Γ", "distance_to_the_next_conduction_band_eV": 0.21, "hole_mass_mₑ": 7.7, "hole_masses_by_direction_mₑ": {"along c": 5.2, "along a": 8.0, "along b": 14}, "hole_density_of_states_mass_mₑ": 7.9, "effective_density_of_valence_states_at_300_K_per_cm3": 5.5e+20, "valence_top_at": "Γ", "distance_to_the_next_valence_band_eV": 0.0}, "structure": {"cell": {"a": 7.62, "b": 8.536, "c": 10.854}, "sites": [["Li", "4a", 0.2364, 0.1978, 0.0005], ["B", "4a", 0.043, 0.4028, 0.167], ["B", "4a", 0.051, 0.6562, 0.2597], ["B", "4a", 0.0627, 0.1497, 0.2586], ["B", "4a", 0.0992, 0.9123, 0.3783], ["B", "4a", 0.1283, 0.8951, 0.9271], ["B", "4a", 0.1354, 0.3914, 0.5876], ["O", "4a", 0.0625, 0.7954, 0.8393], ["O", "4a", 0.0677, 0.0442, 0.9374], ["O", "4a", 0.0647, 0.2906, 0.672], ["O", "4a", 0.0836, 0.5479, 0.5847], ["O", "4a", 0.101, 0.2495, 0.1613], ["O", "4a", 0.1066, 0.745, 0.3535], ["O", "4a", 0.1105, 0.5027, 0.2524], ["O", "4a", 0.1383, 0.0083, 0.2713], ["O", "4a", 0.2486, 0.3328, 0.5042], ["F", "4a", 0.2359, 0.9302, 0.4694]], "relaxed_in": "r²SCAN", "starting_structure": "a calculated one from the Materials Project"}, "ground_state": {"method": "r²SCAN", "program": "dft", "energy_above_hull_meV_per_atom": 0, "magnetic_order": "none"}, "run_times": {"this_property": ["r²SCAN single point with band energies, 6 runs (68 atoms, 3×3×3 k-mesh): from 13 s (bands at 1 k-point) to 4.7 min (bands at 320 k-points) on 16 vCPUs (AMD EPYC), summing to 13 min.", "BoltzTraP2, band interpolation and Boltzmann transport (68 atoms, 13 bands, 295 irreducible k-points): 4 s on 4 vCPUs (Intel Xeon).", "Together these used 3.5 vCPU-hours."]}}